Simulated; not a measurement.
{"formula": "C10H16MnO9S", "space_group": "P2_1", "property": "orbital make-up of the electronic states", "method": {"name": "r²SCAN+rVV10, with Löwdin's projections of the states", "program": "our DFT code", "known_error": "In our tests on 61 crystals, our DFT code and VASP agreed within 0.05 eV on a centre and 1 point on a share nine times in ten, but another choice of orbitals often changes a share by 10 to 60% of itself, and typically moves a centre by 0.1 eV, or by 0.3 for an early metal's d and 0.7 for a metal's p."}, "notes": ["Our DFT code projects the states on free atoms' orbitals, made orthogonal by Löwdin's method, and our own script averages over energy, so counts and shares are approximate.", "A shell's centre is the mean energy of the middle 80% of its filled states, over all its element's atoms, and its marks are the means around their 10% and 90% points. Its count includes its share of the bonds, so a formally empty shell has one too.", "Energies are from the valence-band top, and states are counted down to −12 eV. A shell may have gaps between its marks, so its centre is a mean and needn't be a level. Weight in a distant band can pull a mark far out, and the centre too.", "The shares of the highest filled and the lowest empty state are means over any states that are degenerate with them. Those within 0.3 eV can differ, since a flatter band nearby can outweigh that state.", "The rest of the states lies in shells that aren't named, such as most elements' outer s, or in no orbital, as between the atoms. Most metals' empty p shells aren't projected on, so their neighbours' counts and shares take in part of that weight.", "The remaining notes are on the crystal's structure and ground state.", "Without a U, the gap in r²SCAN+rVV10 of a compound with moments on an open d shell can be several times too narrow.", "r²SCAN+rVV10 can choose the wrong magnetic order, or give one to a crystal that really has none."], "caution": "Some of these results are doubtful; see the notes after them.", "values": {"filled_shells": {"Mn 3d": {"electrons_per_atom": 5.2, "centre_eV": -1.59, "lower_mark_eV": -4.7, "upper_mark_eV": -0.1}, "H 1s": {"electrons_per_atom": 0.5, "centre_eV": -7.43, "lower_mark_eV": -10.1, "upper_mark_eV": -4.1}, "C 2p": {"electrons_per_atom": 2.6, "centre_eV": -6.07, "lower_mark_eV": -9.9, "upper_mark_eV": -2.2}, "O 2p": {"electrons_per_atom": 4.8, "centre_eV": -5.32, "lower_mark_eV": -9.3, "upper_mark_eV": -2.5}, "S 3p": {"electrons_per_atom": 3.9, "centre_eV": -3.45, "lower_mark_eV": -7.5, "upper_mark_eV": -0.8}}, "shares_within_0.3_eV_of_the_valence_band_top_percent": {"Mn 3d": 68, "O 2p": 26, "C 2p": 2, "H 1s": 1, "the rest": 4}, "shares_within_0.3_eV_of_the_conduction_band_bottom_percent": {"C 2p": 81, "O 2p": 4, "H 1s": 2, "S 3p": 2, "Mn 3d": 1, "the rest": 10}, "shares_of_the_highest_filled_state_percent": {"Mn 3d": 65, "O 2p": 28, "C 2p": 2, "H 1s": 1, "the rest": 4}, "shares_of_the_lowest_empty_state_percent": {"C 2p": 81, "O 2p": 4, "S 3p": 3, "H 1s": 2, "the rest": 10}}, "structure": {"cell": {"a": 5.008, "b": 11.23, "c": 11.917, "beta": 95.19}, "sites": [["Mn", "2a", 0.0706, 0.0018, 0.4079], ["H", "2a", 0.0543, 0.3087, 0.8605], ["H", "2a", 0.0779, 0.445, 0.3844], ["H", "2a", 0.1469, 0.5835, 0.404], ["H", "2a", 0.1424, 0.4371, 0.1106], ["H", "2a", 0.2447, 0.8568, 0.9982], ["H", "2a", 0.2518, 0.2152, 0.4132], ["H", "2a", 0.295, 0.8787, 0.8137], ["H", "2a", 0.3683, 0.0382, 0.2277], ["H", "2a", 0.3635, 0.8206, 0.4719], ["H", "2a", 0.4174, 0.2195, 0.7979], ["H", "2a", 0.4117, 0.1258, 0.6779], ["H", "2a", 0.4297, 0.4868, 0.959], ["H", "2a", 0.4833, 0.9243, 0.2897], ["H", "2a", 0.5154, 0.8411, 0.7134], ["H", "2a", 0.5134, 0.1389, 0.4193], ["H", "2a", 0.4583, 0.4296, 0.4783], ["C", "2a", 0.0212, 0.6183, 0.1344], ["C", "2a", 0.0493, 0.7366, 0.1018], ["C", "2a", 0.1067, 0.2588, 0.6648], ["C", "2a", 0.1561, 0.7406, 0.6985], ["C", "2a", 0.1624, 0.5288, 0.0838], ["C", "2a", 0.221, 0.7642, 0.0205], ["C", "2a", 0.2866, 0.1718, 0.7346], ["C", "2a", 0.326, 0.5571, 0.9999], ["C", "2a", 0.3583, 0.6755, 0.9677], ["C", "2a", 0.3776, 0.8039, 0.7702], ["O", "2a", 0.0545, 0.2986, 0.3274], ["O", "2a", 0.1185, 0.7244, 0.3762], ["O", "2a", 0.1373, 0.082, 0.7851], ["O", "2a", 0.1536, 0.5032, 0.44], ["O", "2a", 0.2003, 0.3627, 0.6528], ["O", "2a", 0.1968, 0.635, 0.6658], ["O", "2a", 0.3149, 0.9656, 0.2656], ["O", "2a", 0.3496, 0.1504, 0.4568], ["O", "2a", 0.3601, 0.8959, 0.5123], ["S", "2a", 0.4149, 0.2122, 0.1328]], "relaxed_in": "r²SCAN+rVV10", "starting_structure": "a measured one from the Crystallography Open Database"}, "ground_state": {"method": "r²SCAN+rVV10", "program": "our DFT code", "energy_above_hull_meV_per_atom": 142, "magnetic_order": "antiferromagnetic", "kind_of_order_is_decided_in_this_method": false}, "notes_on_the_results": {"notes": ["What a shell has below the lowest energy that is counted, as in the 2s bands of N, O and F, is left out, so its count can be short. That limit may run through a band here, so the marks and centres of H 1s may depend on it.", "The remaining notes are on the crystal's structure and ground state.", "Its volume ends 6% smaller than in the measured structure from which it began. The calculation leaves out thermal and zero-point expansion.", "The magnetic order is undecided, since the lowest states are too close to rank with confidence.", "The gap depends on the order: in r²SCAN+rVV10 and on the same k-points, another state, with a net moment of 5.0 μB per formula unit, has a gap that is 0.06 eV narrower."]}, "run_times": {"this_property": ["Our DFT code, r²SCAN+rVV10 single point with density of states (74 atoms, 45 k-points, 275-point k-mesh for the density of states, spin-polarised): 14 min on 16 vCPUs (AMD EPYC)."]}}